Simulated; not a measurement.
{"formula": "Co3O4", "space_group": "Fd-3m", "property": "the elastic constants, and the bulk, shear and Young's moduli", "method": {"name": "small strains, starting from the crystal as relaxed in vdW-DF2", "program": "VASP 6.6.1", "run_in": "vdW-DF2", "as_run": ["VASP strained the relaxed crystal, in vdW-DF2."], "in_general": "The cell is strained slightly along each independent direction, its atoms are relaxed, and the elastic constants are read from the stresses, in the ground state's own method and magnetic order. The moduli are Hill's means for a dense polycrystal at 0 K. They say how a perfect crystal gives at first, and nothing of when it yields or breaks. Our DFT code, VASP or ABINIT gives the forces and stresses, and our own scripts fit the constants to them. Outside our DFT code they also relax the atoms, and they correct VASP's stress for its cutoff."}, "notes": ["VASP strained the relaxed crystal, in vdW-DF2."], "structure": {"origin_choice": 2, "cell": {"a": 8.287}, "sites": [["Co", "8a", 0.125, 0.125, 0.125], ["Co", "16d", 0.5, 0.5, 0.5], ["O", "32e", 0.263, 0.263, 0.263]], "relaxed_in": "vdW-DF2", "starting_structure": "a measured one from the Crystallography Open Database"}, "values": {"bulk_modulus_in_GPa": 180, "shear_modulus_in_GPa": 81, "Young's_modulus_in_GPa": 212}, "notes_on_the_results": {"notes": ["Elastic constants in GPa (atoms relaxed under strains of about 1%): C₁₁ = 266, C₁₂ = 136, C₄₄ = 94.4.", "A polycrystal, by Hill's mean: bulk modulus 180 GPa, shear modulus 81.2 GPa, Young's modulus 212 GPa, Poisson's ratio 0.30."]}, "run_times": {"this_calculation": ["The learned potential PET-OMat, finite-difference Hessian to precondition DFT's relaxation, 3 runs (14 atoms): 10 to 11 s each on 4 vCPUs (AMD EPYC), summing to 32 s.", "VASP, vdW-DF2 relaxation in a fixed cell for the elastic constants, 3 runs (14 atoms, 7×7×7 k-mesh, spin-polarised): from 8.2 min (2 steps) to 17 min (3 steps) on 16 vCPUs (AMD EPYC), summing to 43 min.", "Together these used 11 vCPU-hours."]}}